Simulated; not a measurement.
{"formula": "Au5Cd8", "space_group": "I-43m", "property": "Mössbauer parameters", "of": {"nucleus": "197Au"}, "method": {"name": "r²SCAN", "program": "dft", "known_error": "Those of linear gold(I) were 11 to 38% too small, and those of square-planar gold(III) up to 1.9 mm/s off, most of all where the measured one is near zero."}, "notes": ["Spin–orbit coupling is left out, which can move the gradients at and beside Au. In our tests it moved some heavy elements' by next to nothing, and Bi's in Bi₂Se₃ by over half.", "Where the asymmetry is near 1, the signs and Vzz's axis say little."], "caution": "Some of these results are doubtful; see the notes after them.", "values": {"sites": {"Au1": {"isomer_shift_mm_per_s": null, "quadrupole_splitting_mm_per_s": 0.62, "Vzz_1e21_V_per_m2": 5.82, "asymmetry": 0, "Vzz_axis": "along ⟨111⟩"}, "Au2": {"isomer_shift_mm_per_s": null, "quadrupole_splitting_mm_per_s": 1.35, "Vzz_1e21_V_per_m2": 11.3, "asymmetry": 0.91, "Vzz_axis": "along ⟨110⟩"}}}, "structure": {"cell": {"a": 10.001}, "sites": [["Au", "8c", 0.1763, 0.1763, 0.1763], ["Au", "12e", 0.3586, 0, 0], ["Cd", "8c", 0.3914, 0.3914, 0.3914], ["Cd", "24g", 0.1868, 0.1868, 0.4642]], "relaxed_in": "r²SCAN", "starting_structure": "a calculated one from the Materials Project"}, "ground_state": {"method": "r²SCAN", "program": "dft", "energy_above_hull_meV_per_atom": 48, "magnetic_order": "none"}, "notes_on_the_results": {"notes": ["The parameters are for atoms at rest. Velocities are for the γ ray of 77.3 keV. The splitting has the sign of eQVzz, for the ground level's tabulated quadrupole moment Q of +547 mb (Stone, IAEA, INDC(NDS)-0833, 2021). A site's number counts its element's sites in the structure's order.", "At Au1 the isomer shift comes out as +0.83 mm/s.", "At Au1, a coarser mesh of k-points changes the quadrupole splitting by 0.05 mm/s.", "At Au2 the isomer shift comes out as +0.78 mm/s.", "By Löwdin's projections in the DFT code, Au1's d orbitals hold 9.81 electrons, and dxy + dx²−y² − (dxz + dyz)/2 − dz² is −0.02, with z along the axis of Vzz; Au2's d orbitals hold 9.81 electrons, and dxy + dx²−y² − (dxz + dyz)/2 − dz² is −0.02, with z along the axis of Vzz. These counts move charge from anions to cations, so they compare only between sites with like neighbours, and to about 0.03 electron. A positive imbalance makes Vzz more positive, but uneven p orbitals, which aren't counted, often outweigh it.", "The isomer shift is against a source in Pt, from the density at the nucleus by a straight line that is fitted to the measured shifts of 12 sites. It misses those by nearly a fifth of their range, so the shift isn't given as a value."]}, "run_times": {"this_property": ["r²SCAN single point with electric field gradients (26 atoms, 6×6×6 k-mesh): 2.6 min on 4 vCPUs (Intel Xeon).", "r²SCAN single point with electric field gradients on a coarser k-mesh as a check (26 atoms, 5×5×5 k-mesh): 54 s on 4 vCPUs (Intel Xeon).", "r²SCAN single point (26 atoms, 6×6×6 k-mesh): 49 s on 16 vCPUs (Intel Xeon).", "Together these used 27 vCPU-minutes."]}}